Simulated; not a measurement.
{"formula": "HfIrAl5", "space_group": "P4/mmm", "property": "optical response and colour of a metal", "method": {"name": "r²SCAN", "program": "dft", "known_error": "In our tests on 21 metals, its reflectance near 633 nm missed the measured one by 4 percentage points in the median, but by 19 to 28 in copper, TiN and AuAl₂, and in an earlier test by 38 in VN."}, "notes": ["The spectrum is that of independent particles, without local fields or spin–orbit coupling. The free electrons' damping isn't calculated, but taken as 0.1 eV. The transitions between bands are smeared by 0.1 eV, and their lifetimes, which would smooth peaks and dips, are left out.", "A reflectance is a flat surface's at normal incidence, and the colour is that of its mirror reflection in daylight. They and ε are means over polarisations. The film is free-standing and has that mean ε, and the sunlight is AM1.5G. The sphere is far smaller than the wavelength, and a value for a range is a mean over photon energy.", "The lowest plasmon is taken as the first energy at which ε₁ rises through zero with an ε₂ under 2, or under 5 if that zero is sharp. The strongest peak of energy loss can lie far higher. Over 8 eV ε₁ often grazes zero, so the plasmon can be many eV wide, and another zero could have counted. Its energy hasn't been tested against measurement."], "structure": {"cell": {"a": 4.186, "c": 6.714}, "sites": [["Hf", "1a", 0, 0, 0], ["Ir", "1b", 0, 0, 0.5], ["Al", "1c", 0.5, 0.5, 0], ["Al", "4i", 0, 0.5, 0.2966]], "relaxed_in": "r²SCAN", "starting_structure": "a calculated one from the Alexandria database"}, "values": {"unscreened_plasma_energy_of_free_electrons_eV": 5.41, "least_unscreened_plasma_energy_over_polarisations_eV": 4.16, "polarisation_of_plasmon_and_onset": "across c", "lowest_plasmon_eV": 17.34, "interband_onset_eV": null, "reflectance_percent": {"450 nm": 48, "550 nm": 51, "633 nm": 53, "650 nm": 53}, "permittivity_at_633_nm": {"ε1": 0.58, "ε2": 18}, "interband_ε2": {"0.5 eV": 30, "0.75 eV": 24, "1 eV": 20, "1.25 eV": 22, "1.5 eV": 20, "2 eV": 18, "3 eV": 14, "5 eV": 11}, "colour_CIELAB": {"L*": 77, "a*": 1, "b*": 2, "C*": 3}, "sunlight_absorbed_by_an_opaque_piece_percent": 43, "daylight_through_a_10_nm_film_percent": 26, "width_of_hyperbolic_range_eV": 0.0, "absorption_of_a_small_sphere_in_water_um2_per_um3": {"400 to 700 nm": 16, "700 to 1350 nm": 6.1}, "mean_interband_ε2_from_800_to_2500_nm": 23}, "ground_state": {"method": "r²SCAN", "program": "dft", "energy_above_hull_meV_per_atom": 29, "magnetic_order": "none"}, "notes_on_the_results": {"notes": ["The free electrons' plasma energy is 5.41 eV (5.9 across c and 4.2 along c). The plasmon is given for light polarised across c, where the crystal conducts best. That polarisation's ε₁ first rises through zero at 3.12 eV, but with an ε₂ of 11 that is too damped to count as a plasmon. The lowest zero that is sharp, or has little loss, is the plasmon at 17.34 eV.", "For light polarised across c, the ε₂ of the transitions between bands is already over 1 at 0.3 eV, the lowest energy that is looked at, so no onset is given. A clear window, in which it stays under 1 just above the plasmon, is looked for only where the plasmon lies under 5 eV.", "At 633 nm, by axis, ε is −2.4 + 17i across c and 6.6 + 21i along c. Depending on the polarisation, it reflects 54% across c and 51% along c, a contrast of 3 points.", "The absorption of a small sphere of it in water has no strong, clear peak between 0.5 and 5 eV, but rises to 49 μm² per μm³ by 5 eV. The sphere's plasmon needs ε₁ near −3.5 and a small ε₂.", "From 1.08 eV to 3.11 eV, ε₁ is negative for one polarisation and positive for another, and that is the widest of several such stretches. But to count as hyperbolic it has to be larger in size than ε₂ in both, and no such range is 0.05 eV wide. Within that stretch it comes nearest at 1.19 eV, where ε is −7.4 + 24i across c and 5.6 + 18i along c."]}, "run_times": {"this_property": ["r²SCAN single point with independent-particle optics (7 atoms, 512 k-points, 77 bands, k·p interpolation between the k-points): 54 s on 4 vCPUs (AMD EPYC)."]}}